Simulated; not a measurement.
{"formula": "Fe13Si3", "space_group": "Amm2", "property": "magnetocrystalline anisotropy and orbital moments", "method": {"name": "r²SCAN with spin–orbit coupling, in the projected form, by second variation, summed by tetrahedra, without the spins' canting", "program": "dft", "known_error": "On 20 ferromagnetic metals in our tests, given their measured structures and orders, it had the measured easy direction for 16 and the anisotropy constant within a factor of two for 10, but another order can reverse its sign. r²SCAN has no unique form for spins that can tilt. On 60 random magnets with small cells, in the DFT code but with smearing, older PAW data and coarser k-meshes, the spin–orbit part in its multicollinear form, which we trust less, differed from the projected form's by a median of 21%, and had the other sign for 6."}, "notes": ["The anisotropy is for 0 K, and includes the dipolar energy. We haven't tested the orbital moments against measurements.", "An element's sites are numbered as they come in the structure.", "The remaining notes are on the crystal's structure and ground state.", "r²SCAN puts the magnetic metals Cr, Fe and Co too low in energy beside many of their compounds, so one that has been made can seem unstable, most of all where that element is among its competing phases.", "r²SCAN can give a metal moments that are too large, or that the real one lacks, and can choose the wrong order."], "caution": "Some of these results are doubtful; see the notes after them.", "values": {"anisotropy_constant_MJ_per_m3": 0.0084, "anisotropy_energy_meV_per_magnetic_atom": 0.0007, "easy_axis": "c", "hard_axis": "b", "direction_is_clear_of_the_k_point_error": false, "spin_magnetisation_T": 2.02, "orbital_moments_μB": {"spins along c": {"Fe1": 0.054, "Fe2": 0.053, "Fe3": 0.061, "Fe4": 0.056, "Fe5": 0.059, "Fe6": 0.054, "Fe7": 0.05, "Si1": -0.002, "Si2": -0.002}, "spins along a": {"Fe1": 0.065, "Fe2": 0.059, "Fe3": 0.057, "Fe4": 0.054, "Fe5": 0.064, "Fe6": 0.053, "Fe7": 0.05, "Si1": -0.002, "Si2": -0.002}}}, "structure": {"cell": {"a": 5.932, "b": 7.815, "c": 7.982}, "sites": [["Fe", "2a", 0, 0, 0], ["Fe", "2a", 0, 0, 0.4954], ["Fe", "2b", 0.5, 0, 0.5004], ["Fe", "4c", 0.2489, 0, 0.2538], ["Fe", "4d", 0, 0.2469, 0.7523], ["Fe", "4e", 0.5, 0.2449, 0.7528], ["Fe", "8f", 0.2504, 0.249, 0.0018], ["Si", "2b", 0.5, 0, 0.0182], ["Si", "4c", 0.243, 0, 0.7369]], "relaxed_in": "r²SCAN", "starting_structure": "a calculated one from the Alexandria database"}, "ground_state": {"method": "r²SCAN", "program": "dft", "energy_above_hull_meV_per_atom": 57, "magnetic_order": "ferromagnetic"}, "notes_on_the_results": {"notes": ["Spin–orbit coupling is added to the collinear state by second variation. In r²SCAN the spin moments within atomic spheres are Fe1 2.72, Fe2 2.49, Fe3 2.56, Fe4 2.70, Fe5 2.57, Fe6 2.51, Fe7 2.63, Si1 −0.10, Si2 −0.11 μB.", "The easiest direction comes out as c. Spins along a cost 0.0007 meV per magnetic atom more, and along b, the hardest, 0.0027. The barrier between the first two is K = 0.008 MJ/m³, to within about 0.063 from the k-points and how they are summed. K is too near its error, so which direction is easier isn't settled.", "In meV per magnetic atom, the energy along a less that along c is made of +0.0065 from spin–orbit coupling in second variation with smearing, −0.0036 from removing the smearing and −0.0022 from the dipolar fields between the atoms (without a sample's shape). Half the change in each element's spin–orbit energy is Fe +0.0057, Si +0.0005. That splits what two elements cause together equally between them, and would add up to the first part if second order were exact. The shares leave out what removing the smearing adds, so they are at best a rough guide to which element causes the anisotropy.", "Orbital moments are means over a site's atoms, projected on orthogonalised (Löwdin) atomic orbitals, in second variation, and positive where parallel to the atom's spin.", "The anisotropy field 2|K|/M would be 0.0104 T and the hardness 0.05, but no field, magnetic hardness or energy product is given as a value, since K's sign isn't settled.", "The dipolar part is summed over the spin density of the run without spin–orbit coupling. It leaves out each atom's field on itself, taking an atom to be all the points that lie nearest to it.", "In its projected form, r²SCAN sees the spin density only along the direction that is being tested, so a tilt of the spins away from that direction has no exchange field. Symmetry lets the spins cant when they lie along some of these directions. The projected form leaves out the energy of that canting, which can exceed the whole anisotropy, and reverse its sign.", "The finest k-mesh has 2,000 points. The directions' energies are summed on it by tetrahedra, which have no smearing but converge more slowly with the k-mesh. The density, the spin and orbital moments and the elements' shares have a Gaussian smearing of 0.1 eV. The PAW data and the cutoff, of 561 eV, are the defaults of the DFT code.", "The remaining notes are on the crystal's structure and ground state.", "Another structure of this formula, one built by analogy in space group Pm-3m, lies 40 meV per atom below the crystal."]}, "run_times": {"this_property": ["r²SCAN single point (16 atoms, 250 k-points, spin-polarised): 81 s on 8 vCPUs (Intel Xeon).", "NumPy and SciPy, dipolar sum over the spin density: 13 s on 8 vCPUs (Intel Xeon).", "r²SCAN single point with force-theorem magnetic anisotropy, continued from the converged state (16 atoms, 250 k-points, 2,000-point k-mesh for the non-self-consistent bands, spin-polarised): 21 min on 8 vCPUs (Intel Xeon).", "Together these used 2.9 vCPU-hours."]}}